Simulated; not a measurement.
{"formula": "ScNbSnC", "space_group": "P-6m2", "property": "orbital make-up of the electronic states", "method": {"name": "r²SCAN, with Löwdin's projections of the states", "program": "our DFT code", "known_error": "In our tests on 61 crystals, our DFT code and VASP agreed within 0.05 eV on a centre and 1 point on a share nine times in ten, but another choice of orbitals often changes a share by 10 to 60% of itself, and typically moves a centre by 0.1 eV, or by 0.3 for an early metal's d and 0.7 for a metal's p."}, "notes": ["Our DFT code projects the states on free atoms' orbitals, made orthogonal by Löwdin's method, and our own script averages over energy, so counts and shares are approximate.", "A shell's centre is the mean energy of the middle 80% of its filled states, over all its element's atoms, and its marks are the means around their 10% and 90% points. Its count includes its share of the bonds, so a formally empty shell has one too.", "Energies are from the Fermi level, and states are counted down to −17 eV. A shell may have gaps between its marks, so its centre is a mean and needn't be a level. Weight in a distant band can pull a mark far out, and the centre too.", "Densities of states are of both spins, and are converged to about 5%, except beside narrow peaks and in dips. Those at the Fermi level are averaged over about 0.1 eV, so beside a steep edge they take in its tail.", "The rest of the states lies in shells that aren't named, such as most elements' outer s, or in no orbital, as between the atoms. Most metals' empty p shells aren't projected on, so their neighbours' counts and shares take in part of that weight.", "The d shell of Sc is wide enough to take in part of the neighbours' states, so its weight in the filled states and at the Fermi level can be too high.", "These states are calculated without spin–orbit coupling, which would split Sn 5p."], "caution": "The crystal's structure or ground state is in some doubt; see the notes after the results.", "values": {"filled_shells": {"Sc 3d": {"electrons_per_atom": 1.9, "centre_eV": -2.65, "lower_mark_eV": null, "upper_mark_eV": -0.7}, "Nb 4d": {"electrons_per_atom": 4.1, "centre_eV": -3.22, "lower_mark_eV": null, "upper_mark_eV": -0.8}, "Sn 5s": {"electrons_per_atom": 1.4, "centre_eV": -7.77, "lower_mark_eV": -10.4, "upper_mark_eV": -3.5}, "Sn 5p": {"electrons_per_atom": 2.8, "centre_eV": -3.36, "lower_mark_eV": null, "upper_mark_eV": -1.3}, "C 2p": {"electrons_per_atom": 3.3, "centre_eV": -3.71, "lower_mark_eV": -5.1, "upper_mark_eV": -2.3}}, "states_at_the_fermi_level_per_eV_per_atom": 0.47, "mean_states_per_eV_per_atom_in_ranges_from_the_fermi_level": {"−1.5 to 0 eV": 0.35, "−0.3 to 0 eV": 0.28, "0 to 0.3 eV": 0.78, "0 to 1.5 eV": 0.53}, "shares_at_the_fermi_level_percent": {"Nb 4d": 46, "Sc 3d": 27, "Sn 5p": 14, "C 2p": 6, "Sn 5s": 3, "the rest": 5}, "states_at_the_fermi_level_per_eV_per_atom_of_its_element": {"Sc 3d": 0.49, "Nb 4d": 0.86, "Sn 5s": 0.06, "Sn 5p": 0.25, "C 2p": 0.11}}, "structure": {"cell": {"a": 3.264, "c": 14.402}, "sites": [["Sc", "2g", 0, 0, 0.3283], ["Nb", "2h", "1/3", "2/3", 0.1596], ["Sn", "1a", 0, 0, 0], ["Sn", "1d", "1/3", "2/3", 0.5], ["C", "2i", "2/3", "1/3", 0.2412]], "relaxed_in": "r²SCAN", "starting_structure": "a calculated one from the Open Quantum Materials Database"}, "ground_state": {"method": "r²SCAN", "program": "our DFT code", "energy_above_hull_meV_per_atom": 28, "magnetic_order": "none"}, "notes_on_the_results": {"notes": ["Part of Sc 3d lies far down, among the s bands, which pull its lower mark down to −7.6 eV, so that isn't given as a value.", "Part of Nb 4d lies far down, among the s bands, which pull its lower mark down to −7.7 eV, so that isn't given as a value.", "Part of Sn 5p lies far down, among the s bands, which pull its lower mark down to −7.6 eV, so that isn't given as a value.", "Within 1.5 eV of the Fermi level the density of states, per eV and atom and averaged over about 0.1 eV, is highest (0.91) at +0.25 eV. It stays above half of that from −0.03 to +0.62 eV. Within 1.5 eV of the Fermi level it is lowest (0.21) at −0.35 eV.", "The remaining notes are on the crystal's structure and ground state.", "Another structure of this formula, one from OQMD in space group P6_3mc, lies 11 meV per atom below the crystal."]}, "run_times": {"this_property": ["Our DFT code, r²SCAN single point with density of states (8 atoms, 507 k-points, 2,645-point k-mesh for the density of states): 80 s on 4 vCPUs (Intel Xeon)."]}}